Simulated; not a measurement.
{"formula": "Ca3(BO3)2", "space_group": "Pnnm", "property": "band gap under pressure", "method": {"name": "r²SCAN, from cells of slightly less and more volume with the shape and atoms relaxed, at 0 K", "program": "dft", "known_error": "In our tests of r²SCAN on nine mostly stiff crystals without moments, the gap's dE/d ln V was on average 1.0 eV from the measured one and its dE/dP 7 meV per GPa, though a soft crystal's error per GPa can be many times that."}, "notes": ["The remaining notes are on the crystal's structure and ground state.", "The gap in r²SCAN is typically 20 to 30% too narrow, by our tests."], "structure": {"cell": {"a": 4.832, "b": 6.105, "c": 9.224}, "sites": [["Ca", "2a", 0, 0, 0], ["Ca", "4f", 0, 0.5, 0.1875], ["B", "4g", 0.4628, 0.2595, 0], ["O", "4g", 0.2613, 0.6843, 0], ["O", "8h", 0.1794, 0.7195, 0.3714]], "relaxed_in": "r²SCAN", "starting_structure": "a guess, made by putting other elements into another crystal's structure, and relaxing or resizing it with learned potentials"}, "values": {"gap_slope_with_pressure_meV_per_GPa": 48.8, "gap_slope_with_log_volume_eV": -4.95, "least_direct_gap_slope_with_log_volume_eV": -4.95, "hydrostatic_bulk_modulus_GPa": 101}, "ground_state": {"method": "r²SCAN", "program": "dft", "energy_above_hull_meV_per_atom": 28, "band_gap_eV": 5.05, "magnetic_order": "none"}, "notes_on_the_results": {"notes": ["With 2% less and more volume (steps of 0.02 in ln V), and the shape and atoms relaxed, the pressure changes by +2.12 and −1.93 GPa, which is a bulk modulus of 101 GPa. Each 1% of volume changes a by 0.24%, b by 0.40% and c by 0.36%.", "The r²SCAN gap changes by +98 meV when squeezed and by −99 meV when stretched, so dE/d ln V is −4.95 eV and dE/dP is 48.8 meV per GPa.", "The gap stays direct, so the least direct gap has nearly the same slope.", "The remaining notes are on the crystal's structure and ground state.", "The crystal lies 28 meV per atom above another structure of this formula, a measured one (COD 9007607) in space group R-3c."]}, "run_times": {"this_property": ["r²SCAN relaxation in a fixed cell, 6 runs (22 atoms, 144 k-points): from 11 s (2 steps) to 17 s (5 steps) on 16 vCPUs (AMD EPYC), summing to 88 s.", "r²SCAN single point with band energies, 3 runs (22 atoms, 36 k-points, bands at 44 k-points): 7 to 9 s each on 16 vCPUs (AMD EPYC), summing to 24 s.", "Together these used 30 vCPU-minutes."]}}